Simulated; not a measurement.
{"formula": "In2TeO6", "space_group": "P321", "property": "vacancy", "of": {"defect": "Te vacancy", "site": ["Te", "2d", "1/3", "2/3", 0.4913], "charge": 0}, "method": {"name": "r²SCAN supercell, relaxed in a fixed cell", "program": "dft", "known_error": "In 25 pure metals the vacancy's energy was 0.3 eV from the measured one on average and up to 1.1 eV off, and five vacancies other than O's in compounds with a gap were 0.2 to 1.1 eV too low; no alloy or metallic compound was checked, and of magnetic compounds only two oxides, whose O vacancies were 0.3 and 0.9 eV too high."}, "notes": ["Those differ slightly, which adds to the error of any difference between the runs, and can by itself fail a check.", "It is in a supercell of 81 atoms that repeats every 10.2 Å.", "In the compound the chemical potential of Te is at most its element's, and wherever it is lower, the vacancy costs less by as much.", "Only the neutral defect was calculated, though in a crystal with a gap a charged one may cost less.", "An element's sites are numbered in the order in which the structure lists them.", "The values leave out spin–orbit coupling.", "The remaining notes are on the crystal's structure and ground state.", "The gap of an oxide of Zn, Cd, In or tetravalent Sn in r²SCAN is often half the real one."], "values": {"formation_energy_with_its_atom_put_in_its_element_eV": 10.78, "element_as": "trigonal Te (space group P3_121)", "change_of_net_moment_muB": 0.0}, "structure": {"cell": {"a": 8.923, "c": 4.845}, "sites": [["In", "3e", 0.3698, 0, 0], ["In", "3f", 0.7065, 0, 0.5], ["Te", "1a", 0, 0, 0], ["Te", "2d", "1/3", "2/3", 0.4913], ["O", "6g", 0.0864, 0.2059, 0.2194], ["O", "6g", 0.1285, 0.5887, 0.2677], ["O", "6g", 0.2206, 0.46, 0.7148]], "relaxed_in": "r²SCAN", "starting_structure": "a calculated one from the Materials Project"}, "ground_state": {"method": "r²SCAN", "program": "dft", "energy_above_hull_meV_per_atom": 0, "magnetic_order": "none"}, "notes_on_the_results": {"notes": ["Of the sites that DFT relaxed, the cheapest is Te2. With no atom moved, it would take 17.94 eV in a run without spin, and perhaps far less with spin.", "Relaxing moves the nearest atoms: 6 O by 0.07 Å inwards on average. That counts only the distance from the site, and the whole move is up to 0.77 Å. The distances that shorten by 0.4 Å or more, to under 3.6 Å, are 3 O–O from 2.76 to 1.48 Å, 6 In–O from 3.77 to 3.02 Å, 3 In–O from 3.86 to 3.19 Å, 3 In–O from 3.93 to 3.33 Å, 2 O–O from 3.25 to 2.85 Å and 3 O–O from 3.99 to 3.31 Å.", "The crystal's gap in r²SCAN is 2.05 eV, and the vacancy leaves 4.0 electrons in it, about 0.6 eV above the valence band, and 6.0 electrons in it, about 1.3 eV above the valence band. Further filled levels lie up to about 0.1 eV above the valence band.", "A learned potential (PET-OMat) gave DFT its first guess. It also pushed the atoms around this vacancy to look for other minima, and the lowest that it reached in that way led DFT to the form that counts. Such a search can miss a still lower one. From the undistorted crystal, DFT reached the same energy. Eight further starting structures for DFT, on one of the sites, had a new bond or two between the vacancy's anions, or one anion moved into the empty site. Those gave no clearly lower form. Also relaxed: Te2 from a starting structure with bonded anions, 0.62 eV higher (its largest move is O's 1.75 Å, its shortest new contact is O–O at 1.40 Å and its highest filled level lies about 1.6 eV above the valence band); Te2 from a starting structure with an anion in the empty site, 0.80 eV higher (its largest move is O's 2.56 Å, its shortest new contact is O–O at 1.38 Å and its highest filled level lies about 1.1 eV above the valence band); Te2 from a starting structure with bonded anions, 1.09 eV higher (its largest move is O's 1.51 Å, its shortest new contact is O–O at 1.31 Å and its highest filled level lies about 1.6 eV above the valence band); Te2 from a starting structure with an anion in the empty site, 1.12 eV higher; Te2 from a starting structure with bonded anions, 1.14 eV higher; Te2 from a starting structure with bonded anions, 1.38 eV higher; Te2 from a starting structure with bonded anions, 2.21 eV higher. A further site was relaxed only with that potential, which can't rule out Te1.", "The remaining notes are on the crystal's structure and ground state.", "An estimate puts this formula's other structure higher. It rests on a stored DFT result in the DFT code's r²SCAN+rVV10, shifted by a fit to the scale of the DFT code's r²SCAN. Only the shift depends on a structure that a learned potential relaxed."]}, "run_times": {"this_property": ["The learned potential PET-OMat, relaxations of a supercell with a vacancy (80 atoms, 2 defect positions): 71 s on 16 vCPUs (AMD EPYC).", "r²SCAN relaxation in a fixed cell, 13 runs (2×2×2 k-mesh): from 32 s (80 atoms, 10 steps) to 3.0 min (80 atoms, 23 steps) on 16 vCPUs (AMD EPYC), summing to 20 min.", "r²SCAN single point, 21 runs (80 atoms): from 13 s (2×2×2 k-mesh) to 68 s (2×2×2 k-mesh, spin-polarised) on 16 vCPUs (AMD EPYC), summing to 14 min.", "r²SCAN single point, 2 runs (27 atoms): 10 s (24 k-points) and 21 s (81 k-points) on 4 vCPUs.", "r²SCAN single point, 3 runs (80 atoms, 2×2×2 k-mesh, spin-polarised): 2.6 to 3.5 min each on 16 vCPUs (AMD EPYC), summing to 9.0 min.", "r²SCAN relaxation in a fixed cell (80 atoms, 2×2×2 k-mesh, spin-polarised, 10 steps): 27 min on 16 vCPUs (AMD EPYC).", "Together these used 19 vCPU-hours.", "Its runs, timed or not, include those on the perfect crystal, but not any shared ones behind its element's energy."]}}